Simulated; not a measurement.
{"property": "capture of carriers at a defect's level", "host": "4H-SiC", "formula": "SiC", "space_group": "P6_3mc", "defect": "C on a site of Si next to a vacancy of Si", "symbol": "C_Si–v_Si", "level": "(-1/-2)", "lies_on": "the hexagonal site of Si and the quasi-cubic site of Si", "series": ["Capture at the levels of C_Si–v_Si in 4H-SiC", "Capture at the (-1/-2) level of C_Si in 4H-SiC, alone and with a neighbouring defect", "Capture at the (-1/-2) level of v_Si in 4H-SiC, alone and with a neighbouring defect"], "method": "Every value is calculated by DFT, and not measured, in our plane-wave PAW DFT code. Each is under its method's name: the screened hybrid HSE06; DD-r²SCAN, which is r²SCAN with a share of 1/ε∞ = 0.151 of unscreened exact exchange; the middle-range hybrid HISS; or plain r²SCAN, whose gap is too narrow. The cell has 160 sites, on r²SCAN's lattice, with a shifted 2×2×2 k-mesh and smooth cutoffs centred on 390 eV (HSE06, DD-r²SCAN, HISS and r²SCAN). Each charge's start came from a search of many sites, shapes and spins in r²SCAN and HSE06, on an earlier build. HSE06 relaxed those starts. To find two states that a downhill path joins, one charge's structure is then given the other charge and relaxed. Each method relaxed both states at those spins, and followed each along the line through the minima, with closed shells kept unpolarised. Lower electronic states were searched for at both minima's structures, and not at the other points. The points take a looser SCF tolerance than the default, which moved a test's energy by under 0.2 meV. Where the carrier leaves its orbital on the defect, the difference of the two curves is extended as a straight line. Levels have Kumagai and Oba's correction (Phys. Rev. B 89, 195205), and count from that method's own band edges. The ions beyond the cell are added, as a second vibration that a point charge displaces, to the relaxation energies, Huang–Rhys factors, light, barriers and cross-sections. Cross-sections follow Alkauskas, Yan and Van de Walle (Phys. Rev. B 90, 075202), on each method's anharmonic curves. All take HSE06's electron–phonon coupling with the bands within 26 meV of the edge, uncorrected for the cell's charge, and a point charge's Sommerfeld factor at HSE06's harmonic mean mass. That analysis is by our own code. There is no spin–orbit coupling, dispersion term, vibrational entropy or narrowing of the gap by vibrations.", "lab_check": {"result": "This kind missed most of the marks that were set before it was compared with measurements. Only its levels passed. The figures are HSE06's, mostly for Si, Ge and GaN, and no gate oxide or silicon nitride was checked.", "levels": "Passed in HSE06 and DD-r²SCAN, and missed in the other two. 55 of 57 were found, and missed by 0.13 eV on average (10% of the gap), and by up to 0.67. DD-r²SCAN's missed by 0.13, HISS's by 0.18 and r²SCAN's by 0.28. Differences within a host missed by 0.14 eV, which is 90% of their mean size, though those over 0.2 eV had the right sign in 93% of pairs. The only three in oxides (Ga₂O₃ and ZnO) were all about 0.4 eV too shallow (34 to 71% of their depth). HSE06's gaps of GaN and AlN are 8% too narrow, and the other hybrids' 5 to 16% too wide. Oxides' gaps may be further off.", "relaxation_energies": "Missed. 20 were too large by 0.17 eV on average (53% of the measured mean), as an offset and not a factor, and the other hybrids' were larger still. In GaN about 0.07 eV of that comes from how the measured ones are defined. Changes within a host were good to 28%, and those over 0.1 eV had the right sign in 96% of pairs. Ten phonon energies were 37% too low, largely as they leave out the ions beyond the cell.", "light": "Missed. All 16 energies were too low, by 0.45 eV on average (17%; DD-r²SCAN's missed by 12% and HISS's by 11%) and by up to 1.3 in ZnO, though changes over 0.2 eV within a host all had the right sign. Ten widths in GaN were within 11% on average, but their order was unreliable.", "cross_sections": "Missed badly. 30 of 44 got a value. The 16 that release under three times their relaxation energy were off by a median factor of 10, and by up to 10⁵. The other 14 were off by a median factor of about 6,000, and by up to 10¹⁰ or more, nearly all too low, as were all 7 at attractive centres.", "barriers": "Missed. The cross-sections' own had a value for only 11, which missed by 0.02 eV on average, or as much as their size. Of the 16 classical barriers on the curves, 8 were under 0.1 eV, and the rest were 0.12 to 2.3 eV. So a high barrier or a small cross-section here doesn't show that the real capture is slow."}, "known_error": "A random sample, of 69 levels of 25 defects, was repeated in HSE06 in a cell about twice as large, at one k-point. In gaps over 2 eV the levels moved by 0.3% of the gap on average, the relaxation energies by 1.5% of their mean and the barriers by 5% of theirs. In narrower gaps those were 1.3%, 7% and 27%, the last mostly in a few cases. Cross-sections typically moved under twofold, but at worst by over 10⁵ (in Ge). By the later, fuller set of those repeats, about one in nine distances between the minima, and one in seven Huang–Rhys factors, moved by 10% or more. Searching 26 crossings in all coordinates changed their barriers by about 20% of their mean, and lowered 5 by over 0.1 eV. In a small cell, VASP's HSE06 repeated 172 sums of the two relaxation energies to 0.3% of their mean in the wider gaps, and to 0.5% in the narrower. In one more it ended in another electronic state, and was 55% higher. A barrier that rests on an extended curve is rough. Searching 61 defects again, with three times the random moves, found a lower state at 7 of their 183 stable charges (4%).", "definitions": "Q is the mass-weighted distance along the straight line from the higher charge's minimum (x = 0) to the lower's (x = 1). A charge's relaxation energy is its energy at the other's structure above its own minimum. Its phonon energy is from the cell's curvature along Q about that minimum, and its Huang–Rhys factor counts the phonons in its relaxation. A barrier on the curves is the least classical energy at which the two states meet, with the carrier at its band's edge. Tunnelling or a crossing off the line can make a real activation energy far lower, and a repulsive centre's field adds to it. Marcus's is (released − λ)²/4λ, for the mean relaxation energy λ, where the two are within twofold. A capture is inverted if it releases more than the final charge's relaxation energy. Light's energies are vertical ones, between the level and that band's edge. They're given where they lie in the gap and both charges keep the carrier on the defect, and don't show that it glows. A width is at half height, for a Gaussian. It takes one vibration along the line for all those in the cell, and so is narrower than they would give wherever soft and stiff ones both take part. A cross-section is for direct capture by many phonons alone, into one final structure, and is the coefficient over √(3kT/m), with the density-of-states mass. It leaves out capture through excited or hydrogen-like states, other vibrations, Auger capture and light, so a real one can be far larger. The carrier is taken to be in its band, though many oxides trap holes by themselves. A host's atom between the sites, with an empty site beside it, has sometimes just swung aside by about 1 Å, with its bonds whole. A small v is a vacancy.", "notes_with_values_in_HSE06_unless_they_name_another_method": ["Some of these results are doubtful; see the notes after them."], "band_gap_eV": {"HSE06": 3.14, "DD-r²SCAN": 3.5, "HISS": 3.68, "r²SCAN": 2.61}, "level_above_valence_band_eV": {"HSE06": 2.39, "DD-r²SCAN": 2.55, "HISS": 2.74, "r²SCAN": 2.0}, "distance_between_the_minima_u½Å": {"HSE06": 0.69, "DD-r²SCAN": 0.71, "HISS": 0.75, "r²SCAN": 0.62}, "longest_move_of_an_atom_Å": {"HSE06": 0.05, "DD-r²SCAN": 0.05, "HISS": 0.06, "r²SCAN": 0.05}, "part_of_each_relaxation_energy_from_ions_beyond_the_cell_eV": 0.09, "states": [{"charge": -1, "net_spin_μB": 3, "structure_in_HSE06": "One C lies on a 4-fold site of Si, with 4 C at 1.57 to 1.69 Å. A 4-fold site of Si is empty, 3.14 Å from the C.", "relaxation_energy_eV": {"HSE06": 0.32, "DD-r²SCAN": 0.34, "HISS": 0.38, "r²SCAN": 0.28}, "phonon_energy_meV": {"HSE06": 62, "DD-r²SCAN": 63, "HISS": 64, "r²SCAN": 63}, "Huang_Rhys_factor": {"HSE06": 4.4, "DD-r²SCAN": 4.7, "HISS": 5.3, "r²SCAN": 3.7}}, {"charge": -2, "net_spin_μB": 2, "structure_in_HSE06": "One C lies on a 4-fold site of Si, with 4 C at 1.57 to 1.69 Å. A 4-fold site of Si is empty, 3.14 Å from the C.", "relaxation_energy_eV": {"HSE06": 0.31, "DD-r²SCAN": 0.34, "HISS": 0.4, "r²SCAN": 0.27}, "phonon_energy_meV": {"HSE06": 66, "DD-r²SCAN": 68, "HISS": 71, "r²SCAN": 66}, "Huang_Rhys_factor": {"HSE06": 4.1, "DD-r²SCAN": 4.4, "HISS": 5.2, "r²SCAN": 3.5}}], "electron_capture": {"reaction": "C_Si–v_Si(-1) + e⁻ → C_Si–v_Si(-2)", "centre": "repulsive", "energy_released_eV": {"HSE06": 0.75, "DD-r²SCAN": 0.95, "HISS": 0.95, "r²SCAN": 0.6}, "barrier_rests_on_an_extended_curve_in": "HSE06, DD-r²SCAN, HISS and r²SCAN", "barrier_on_the_curves_eV": {"DD-r²SCAN": "0.2 to 0.4, by where the extension begins"}, "Marcus's_barrier_eV": {"HSE06": 0.15, "DD-r²SCAN": 0.27, "HISS": 0.19, "r²SCAN": 0.1}, "emitted_light_eV": {"HSE06": 0.45, "DD-r²SCAN": 0.61, "HISS": 0.54, "r²SCAN": 0.33}, "its_width_at_0_K_eV": {"HSE06": 0.34, "HISS": 0.41}, "absorbed_light_that_frees_the_carrier_eV": {"HSE06": 1.07, "DD-r²SCAN": 1.29, "HISS": 1.33, "r²SCAN": 0.88}, "direct_multiphonon_cross_section_at_300_K_cm²": {"HSE06": 3.6e-19, "HISS": 3.4e-19, "r²SCAN": 9.3e-19}, "its_range_among_the_hybrids_in_decades": 0.0, "in_HSE06": {"coupling_eV_per_u½Å": 0.018, "coupling_taken_at": "C_Si–v_Si(-2)", "Sommerfeld_factor_at_300_K": 0.014, "coefficient_at_300_K_cm³_per_s": 7.2e-12, "cross_section_cm²": {"150 K": 8.8e-20, "450 K": 8.4e-19}, "its_activation_energy_near_300_K_eV": 0.05}}, "hole_capture": {"reaction": "C_Si–v_Si(-2) + h⁺ → C_Si–v_Si(-1)", "centre": "attractive", "energy_released_eV": {"HSE06": 2.39, "DD-r²SCAN": 2.55, "HISS": 2.74, "r²SCAN": 2.0}, "barrier_rests_on_an_extended_curve_in": "r²SCAN", "barrier_on_the_curves_eV": {"HSE06": "over 2.5", "DD-r²SCAN": "over 2.5", "HISS": "over 2.5", "r²SCAN": "over 2.5"}, "Marcus's_barrier_eV": {"HSE06": "over 2.5", "DD-r²SCAN": "over 2.5", "HISS": "over 2.5", "r²SCAN": "over 2.5"}, "emitted_light_eV": {"HSE06": 2.07, "DD-r²SCAN": 2.22, "HISS": 2.35, "r²SCAN": 1.73}, "its_width_at_0_K_eV": {"HSE06": 0.38, "DD-r²SCAN": 0.39, "HISS": 0.41, "r²SCAN": 0.35}, "absorbed_light_that_frees_the_carrier_eV": {"HSE06": 2.69, "DD-r²SCAN": 2.89, "HISS": 3.14, "r²SCAN": 2.27}, "doubts_on_the_cross_section": "In HSE06 the capture releases over three times its relaxation energy, where one vibration gives far too little, and other routes usually take over. An attractive centre often captures much faster through its hydrogen-like states.", "direct_multiphonon_cross_section_at_300_K_cm²": {"HSE06": "under 1e-24", "DD-r²SCAN": "under 1e-24", "HISS": "under 1e-24", "r²SCAN": "under 1e-24"}, "in_HSE06": {"coupling_eV_per_u½Å": 0.016, "coupling_taken_at": "C_Si–v_Si(-1)", "Sommerfeld_factor_at_300_K": 27.0}}, "agreement_between_methods": {"the_level_lies": {"in the gap's upper half": "HSE06, DD-r²SCAN, HISS and r²SCAN"}, "the_lower_barrier_on_the_curves_is": {"the electron's": "HSE06, HISS and r²SCAN"}, "the_electron's_capture_is": {"inverted": "HSE06, DD-r²SCAN, HISS and r²SCAN"}, "the_hole's_capture_is": {"inverted": "HSE06, DD-r²SCAN, HISS and r²SCAN"}, "range_of_λ_among_the_hybrids_as_percent_of_its_mean": 23}, "atoms_in_HSE06": {"orbital_that_takes_the_carrier": "By Löwdin's projections at x = 0.5 and one k-point, which can make like atoms differ, it has 37% on C8 (mostly p) and 28% on C7 (mostly p), and 5% on the half of the atoms that is furthest from the defect.", "bonds_and_near_distances_that_change_most_Å_from_-1_to_-2": ["Si1–C7 1.837 → 1.787", "Si3–C8 1.831 → 1.783", "Si2–C8 1.830 → 1.794", "Si6–C8 1.828 → 1.793", "Si4–C7 1.828 → 1.795", "Si5–C7 1.826 → 1.793", "C6–C8 3.300 → 3.330", "C6–C2 3.404 → 3.431", "C8–C7 3.304 → 3.326"], "shortest_distances_between_a_vacancy's_neighbours_Å": ["C–C 3.30 → 3.33 (3.08 in the perfect crystal)", "C–C 3.30 → 3.33 (3.08 in the perfect crystal)", "C–C 3.33 → 3.35 (3.08 in the perfect crystal)", "C–C 3.41 → 3.40 (3.08 in the perfect crystal)", "C–C 3.40 → 3.43 (3.08 in the perfect crystal)", "C–C 3.62 → 3.62 (3.08 in the perfect crystal)"], "columns": "atom | place at x = 0, in Å from the defect's middle | move to x = 1, in Å | moments at x = 0 and 1, in μB | Bader charges likewise", "nearest_atoms": ["C1 | 0.79 0.46 -1.27 | 0.00 0.00 -0.01 | 0.03 0.03 | 0.09 0.09", "C2 | 0.93 0.54 0.29 | 0.00 0.00 -0.01 | 0.58 0.58 | -1.51 -1.50", "C3 | 2.13 -0.36 -1.83 | 0.00 0.00 0.00 | 0.01 0.01 | -2.11 -2.12", "C4 | 0.76 2.02 -1.83 | 0.00 0.00 0.00 | 0.01 0.01 | -2.11 -2.12", "C5 | -0.60 -0.34 -1.79 | 0.00 -0.01 -0.01 | 0.06 0.05 | -2.08 -2.08", "C6 | -2.46 0.51 0.62 | -0.03 0.01 -0.02 | 0.47 0.53 | -2.38 -2.31", "C7 | -0.79 -2.38 0.61 | 0.00 0.01 -0.02 | 0.47 0.13 | -2.38 -2.69", "C8 | -0.81 -0.47 3.31 | 0.00 0.02 0.00 | 0.42 0.04 | -2.43 -2.75", "Si1 | -0.75 -2.18 -1.21 | 0.00 -0.02 0.03 | 0.05 0.01 | 2.83 2.83", "Si2 | 0.73 -1.35 3.77 | -0.04 0.03 0.00 | 0.04 0.01 | 2.86 2.86", "Si3 | -0.80 1.30 3.77 | 0.00 -0.03 0.01 | 0.04 0.00 | 2.86 2.87", "Si4 | -2.33 -3.11 1.28 | 0.04 0.01 -0.02 | 0.04 0.01 | 2.88 2.87", "Si5 | 0.74 -3.12 1.29 | -0.04 0.01 -0.02 | 0.04 0.02 | 2.88 2.87", "Si6 | -2.34 -1.35 3.79 | 0.04 0.02 -0.01 | 0.04 0.01 | 2.87 2.86"]}, "curves_in_HSE06": {"columns": "x | Q in u½Å | the cell's energy in eV above its own minimum, of C_Si–v_Si(-1) | of C_Si–v_Si(-2). Brackets mark a point that the curve leaves out, as one charge's electrons are changing their state there or before it, and a dash one that wasn't obtained.", "points": ["-3.56 | -2.45 | 2.596 | –", "-2.60 | -1.79 | 1.398 | –", "-1.68 | -1.16 | 0.592 | –", "-0.79 | -0.54 | 0.134 | (0.559)", "0.00 | 0.00 | 0.000 | 0.219", "0.25 | 0.17 | 0.014 | 0.130", "0.50 | 0.34 | 0.056 | 0.059", "0.75 | 0.52 | 0.128 | 0.015", "1.00 | 0.69 | 0.230 | 0.000", "1.76 | 1.21 | 0.737 | 0.150", "2.51 | 1.73 | 1.543 | 0.613", "3.26 | 2.24 | 2.659 | 1.412", "4.02 | 2.77 | 4.141 | 2.612"]}, "host_crystal": {"primitive_cell_Å": ["3.0779 0.0000 0.0000", "-1.5390 2.6655 0.0000", "0.0000 0.0000 10.0772"], "supercell_matrix": [[0, 4, 0], [2, -1, -1], [-5, -2, 0]], "nearest_image_Å": 12.3, "means_over_directions_in_r²SCAN": {"optical_permittivity": 6.64, "static_permittivity": 10.0, "mean_longitudinal_optical_phonon_meV": 121}, "masses_of_one_band_and_valley_in_HSE06": {"electron": {"density_of_states": 0.35, "harmonic_mean": 0.34}, "hole": {"density_of_states": 1.6, "harmonic_mean": 0.68}}}, "notes_on_the_results": {"notes_with_values_in_HSE06_unless_they_name_another_method": ["In the search for starts C_Si–v_Si(-1) had another spin within 0.1 eV, so its spin is undecided.", "In the search for starts C_Si–v_Si(-2) had another spin within 0.1 eV, so its spin is undecided.", "In DD-r²SCAN the range of the electron's barrier includes an extension from a point at which two orbitals seem to mix, which tends to be too high.", "In DD-r²SCAN the carrier changes its orbital on the defect between the minima. The curves keep to one orbital, so barriers beyond that change are less sure."]}, "run_times": ["HSE06 relaxation and search for lower electronic states in our DFT code, 3 runs (159 atoms): 24 to 34 s each on one H100.", "HSE06 in our DFT code: both charges' relaxations, the points of both curves, and the searches for lower electronic states (159 atoms): 223 s on one H100.", "HSE06 relaxation of the perfect supercell, and band edges in the primitive cell, in our DFT code (160 atoms): 12 s on one H200.", "HSE06 electron–phonon couplings with the band edges in our DFT code (159 atoms): 136 s on one H100.", "DD-r²SCAN in our DFT code: both charges' relaxations, the points of both curves, and the searches for lower electronic states (159 atoms): 239 s on one H100.", "DD-r²SCAN relaxation of the perfect supercell, and band edges in the primitive cell, in our DFT code (160 atoms): 15 s on one H100.", "HISS in our DFT code: both charges' relaxations, the points of both curves, and the searches for lower electronic states (159 atoms): 233 s on one H100.", "HISS relaxation of the perfect supercell, and band edges in the primitive cell, in our DFT code (160 atoms): 33 s on one H200.", "r²SCAN in our DFT code: both charges' relaxations, the points of both curves, and the searches for lower electronic states (159 atoms): 1,043 s on 32 vCPUs (AMD EPYC 9755).", "r²SCAN relaxation of the perfect supercell, and band edges in the primitive cell, in our DFT code (160 atoms): 17 s on 32 vCPUs (AMD EPYC)."]}